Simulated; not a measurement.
{"formula": "Cs2IrCl6", "space_group": "Fm-3m", "property": "magnetic ordering temperature, exchange couplings and magnons", "method": {"name": "r²SCAN+rVV10 fit to collinear orders' energies, with a classical Monte Carlo", "program": "The DFT code and UppASD 6.0.2", "known_error": "On insulators in our tests, it came within a quarter of the measured ordering temperature for 8 of 17, and was mostly too high."}, "notes": ["These values belong to the calculated collinear order, which may well not be the real one, and another order would have others.", "The couplings are from the energies of collinear orders, with the relaxed crystal held. 8 runs were made, in cells of up to 36 atoms. The k-meshes have 16 to 36 points. The order's distortion, which is averaged out of the structure, is left out of these runs too. It lowers the calculated order, so the model can understate that order's stability and its ordering temperature.", "The Curie–Weiss temperature is much rougher than an ordering temperature, and can have the wrong sign where couplings compete.", "With the same couplings, quantum spins S would have mean-field and Curie–Weiss temperatures (S + 1)/S times as large as these classical ones.", "The values leave out spin–orbit coupling.", "The remaining notes are on the crystal's structure and ground state.", "Without a U, the gap in r²SCAN+rVV10 of a compound with moments on an open d shell can be several times too narrow.", "The magnetic orders were compared without spin–orbit coupling, which is strong on Ir, and can change which is lowest.", "r²SCAN+rVV10 can choose the wrong magnetic order, or give one to a crystal that really has none."], "caution": "Some of these results are doubtful; see the notes after them.", "values": {"curie_temperature_K": null}, "structure": {"cell": {"a": 10.111}, "sites": [["Cs", "8c", 0.25, 0.25, 0.25], ["Ir", "4a", 0, 0, 0], ["Cl", "24e", 0.231, 0, 0]], "relaxed_in": "r²SCAN+rVV10", "starting_structure": "a calculated one from the Materials Project"}, "ground_state": {"method": "r²SCAN+rVV10", "program": "dft", "energy_above_hull_meV_per_atom": 0, "magnetic_order": "ferromagnetic", "kind_of_order_is_decided_in_this_method": false}, "notes_on_the_results": {"notes": ["The fit is too poor for any of the figures below to be given as a value. Such a misfit comes from couplings of more than two spins, from orbitals that are filled differently in different orders, or from longer couplings than could be fitted.", "They are fitted to E = −Σ J e·e over pairs of unit vectors, so a positive J favours parallel spins. There is 1 coupling, out to 7.1 Å, which takes in those of longer bonds. The fit misses the energies by 19 meV per spin, where those energies span 57 meV per spin. The spins are Ir 1.0 μB, by the orders' net moments.", "The chief couplings in meV, each with the first atom's number of such neighbours: Ir–Ir +2.67 (12 at 7.15 Å).", "All of one atom's couplings add up to: Ir +32.0 meV.", "In the model this order is stable against every small turn, so no spiral, canting or other order lies lower.", "In a classical Monte Carlo (UppASD) it orders at 99 K, against 124 K in mean field. The Curie–Weiss temperature is +124 K.", "Magnons, by UppASD's linear spin-wave theory without anisotropy: their band is 85 meV wide, and the stiffness D of ħω = Dq² is 545 meV Å². That is an exchange stiffness A of 0.85 pJ/m.", "The remaining notes are on the crystal's structure and ground state.", "A distortion to a lower symmetry strains the crystal by up to 0.3%, which is averaged out in the structure that is given.", "Spin–orbit coupling takes the ground state's largest spin moment from 0.56 to 0.29 μB."]}, "run_times": {"this_property": ["r²SCAN+rVV10 single point, 4 runs (18 atoms, spin-polarised): from 18 s to 30 s (both of those: 36 k-points) on 4 vCPUs (AMD EPYC), summing to 84 s.", "r²SCAN+rVV10 single point, 4 runs (36 atoms, 16 k-points, spin-polarised): 11 to 22 s each on 16 vCPUs (AMD EPYC), summing to 71 s.", "UppASD, classical Heisenberg Monte Carlo temperature scan with the model's ground state and spin waves (1 spin and 6 couplings per cell, supercells of some thousands of spins): 25 s on 16 vCPUs (AMD EPYC).", "Together these used 31 vCPU-minutes."]}}